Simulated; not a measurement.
{"formula": "La4AgGa12", "space_group": "Im-3m", "property": "relaxed structure and formation energy", "method": {"name": "r²SCAN", "program": "dft", "known_error": "On alloys and other crystals with few anions or none in our tests, it missed measured formation enthalpies by 0.05 eV per atom and volumes by 1.5% on average. Its competing phases and elements may have used any of our builds. Put on one zero, their energies agreed within 0.13 meV per atom in nine of ten, but about one magnetic run in fifty ended in another state."}, "notes": ["A learned potential took the relaxation's first steps, and DFT finished it. No distortion of lower symmetry was looked for, except any that an order of spins or orbitals brings, so the crystal may be unstable against one.", "The hull is built from a list of measured and predicted phases of these elements, in the same method. Most of those were relaxed by a learned potential and then loosely by DFT, which in a few left the potential's cell as it was.", "In our tests the cohesive energies of 22 transition metals missed by 0.4 eV per atom on average, and a compound carries its elements' errors in proportion.", "The states at the Fermi level are averaged over about 0.1 eV.", "A label such as Ga1 counts that element's sites, in the structure's order.", "The formation energy is relative to double hcp La, fcc Ag and α-Ga.", "Our list of phases has no other structure of this formula, so none was compared."], "structure": {"cell": {"a": 8.953}, "sites": [["La", "8c", 0.25, 0.25, 0.25], ["Ag", "2a", 0, 0, 0], ["Ga", "12d", 0.25, 0, 0.5], ["Ga", "12e", 0.3124, 0, 0]], "relaxed_in": "r²SCAN", "before_relaxation": {"source": "a calculated one from the Alexandria database", "space_group": "Im-3m", "cell": {"a": 9.001}, "sites": [["La", "8c", 0.25, 0.25, 0.25], ["Ag", "2a", 0, 0, 0], ["Ga", "12d", 0.25, 0, 0.5], ["Ga", "12e", 0.3078, 0, 0]]}}, "values": {"formation_energy_eV_per_atom": -0.561, "energy_above_hull_meV_per_atom": 88, "cohesive_energy_eV_per_atom": 3.66, "band_gap_eV": 0.0, "states_at_fermi_level_per_eV_per_atom": 0.35, "unenhanced_sommerfeld_coefficient_mJ_per_K2_per_mol_of_atoms": 0.82, "density_g_per_cm3": 6.94, "volume_Å3_per_atom": 21.11, "magnetic_order": "none", "dimensions_of_bonding": 3, "is_polar": false, "nearest_neighbours_Å": {"Ag–Ga": 2.8, "Ga–Ga": 2.8, "La–Ga": 3.17}, "neighbours": {"La": "12 Ga (6 at 3.17 and 6 at 3.21 Å) [distorted cuboctahedron]", "Ag": "6 Ga at 2.80 Å [octahedron]", "Ga1": "8 Ga (4 at 2.80 and 4 at 3.17 Å) and 4 La at 3.17 Å [cuboctahedron]", "Ga2": "1 Ag at 2.80 Å, 4 Ga at 2.80 Å and 4 La at 3.21 Å"}, "shortest_distances_of_other_pairs_Å": {"La–Ag": 3.88}, "lowest_mixture_of_other_formulas": [{"formula": "LaGa3", "space_group": "C2/m", "share_of_atoms": 0.706, "formation_energy_eV_per_atom": -0.682, "structure_is_by_analogy": true}, {"formula": "LaAgGa3", "space_group": "I-4m2", "share_of_atoms": 0.294, "formation_energy_eV_per_atom": -0.572, "structure_is_by_analogy": true}], "energy_above_that_mixture_meV_per_atom": 88}, "notes_on_the_results": {"notes": ["No moments survive from a start with parallel spins."]}, "run_times": {"relaxation_and_ground_state": ["The learned potential PET-MAD, first guess at the structure, which DFT may not use (17 atoms): 13 s on 4 vCPUs (AMD EPYC).", "r²SCAN single point, 4 runs (17 atoms): from 13 s (5×5×5 k-mesh, light settings) to 40 s (7×7×7 k-mesh) on 4 vCPUs (Intel Xeon), summing to 92 s.", "r²SCAN relaxation (17 atoms, 5×5×5 k-mesh, 3 steps): 9 s on 16 vCPUs (Intel Xeon).", "r²SCAN single point with band energies (17 atoms, 5×5×5 k-mesh, bands at 47 k-points): 9 s on 16 vCPUs (AMD EPYC).", "Together these used 12 vCPU-minutes."]}}